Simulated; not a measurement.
{"about": "The threshold displacement energy is the least kinetic energy that one atom of a crystal has to be given for a defect to be left behind. It decides which ions and electrons damage the crystal in plasma etching, ion implantation and electron microscopy, and it depends strongly on the direction of the kick.", "case": "Ga, bonded to 4 Sb, in GaSb (zinc blende structure), kicked in one direction (about 3° off [1 1 1], 3° from pointing at a bonded neighbour)", "series": ["Displacing Ga, bonded to 4 Sb, in GaSb (zinc blende structure), as the kick's direction (indexed in cubic axes) changes", "Displacing an atom A, bonded to 4 X, in crystals AX of the zinc blende structure, with the kick's direction fixed (about 3° off [1 1 1], 3° from pointing at a bonded neighbour), as the crystal changes"], "method": "Born–Oppenheimer molecular dynamics in r²SCAN, in VASP (plane waves to 300 eV, the PAW files Ga, Sb, one mean-value k-point, no spin, and Gaussian smearing of 0.1 eV), in a cell of 144 atoms at the lattice constants of r²SCAN. One atom of the relaxed crystal is given the kick, and our own velocity Verlet integrator moves the atoms on VASP's forces. Friction on the half of the atoms that lie farthest from the kick stands in for the rest of the crystal. A trajectory ends once every atom is back on a site of its own element, though not necessarily its first one, or once the damage has stopped changing. What is left is then relaxed, and counts as damage if an atom is still out of place and the cell lies over 0.5 eV above the perfect one. The kick is raised in strides of 20%, or more while no atom gets far, and the first stride that leaves damage is halved. Where an atom first went over 1.8 bonds and came back, at under two thirds of the threshold, the kicks 9.5% on either side are tried too.", "limits": "The nuclei are classical and start at rest, with no thermal or zero-point motion, which would blur the threshold. The electrons stay in their lowest state without spin, so excited states and doping play no part. The cell as a whole is neutral, though a vacancy and an interstitial in it can take opposite charges. Damage counts as lasting if it's still there at the end, however small the barrier to its healing, so much of it may not survive at room temperature. A stronger kick doesn't always leave more damage, and a narrow window of damage can be missed between the kicks that were tried, or below them.", "tests_of_the_method": "The cell's size, the friction and the rules for ending a trajectory were tested without DFT, on 180 thresholds in eight classical models of Si, diamond, SiC, GaN, CdTe, quartz and MgO, against longer runs in cells of about 4,000 atoms with no friction, and with the damage relaxed in both. Of the thresholds for any damage, 60% were the same and 86% within 20%, but 8% differed by over a factor of 1.5, and those for a vacancy and an interstitial did about as well. In the same models a search in steps of 9.5% found a lower window of damage in a tenth of the cases, a median 30% lower. The PAW files' errors at short range are from two free atoms' energy in r²SCAN, in VASP at 400 eV, less that with all electrons, in PySCF. Of 24 relaxed vacancy–interstitial pairs that were drawn at random (in Al2O3, AlN, GaAs, Ge, MgO, Si3N4, SiC, SiGe, SiO2), and run for 0.5 ps at about 250 K, 24 lasted. ", "lab_check": "In tetrahedral semiconductors this method passed its check against measurements. It sets r²SCAN's least threshold for a vacancy and an interstitial, over 10 to 16 directions, against one study's least threshold for each atom, as measured by irradiation with electrons: Si in Si, 10.4 against 12.9 eV (−19%, Loferski and Rappaport, Phys. Rev. 111, 432 (1958)); Ge in Ge, 9.52 against 14.5 eV (−34%, Loferski and Rappaport, Phys. Rev. 111, 432 (1958)); C in diamond, 31.1 against 35 eV (−11%, Phys. Rev. B 14, 3690 (1976)); C in SiC (3C), 18 against 21 eV (−14%, Limoge, C. R. Physique 9, 370 (2008)); As in GaAs, 10.4 against 10 eV (+4%, Barry et al., IEEE Trans. Nucl. Sci. 37, 1726 (1990)); P in InP, 10.4 against 8 eV (+30%, Massarani and Bourgoin, Phys. Rev. B 34, 2470 (1986)); Ga in GaN, 23.7 against 19 eV (+25%, IEEE Trans. Nucl. Sci. (2002)). The median error is 19%, against a pass mark of 25%. Of the 13 pairs whose measured values differ by a factor of 1.5 or more, 11 are in the right order, against a mark of 80%, and the error in their log ratios is 32% of those ratios' size, against a mark of 50%. Our rule for an empty site was changed after InP's first results had been seen. That is 7 of the 14 atoms that were planned, and the rest were left out for their cost and their little use in chips. Indium in InP wasn't among them, as its two measurements disagree (3 to 4 eV, and 6.7), but our 10.4 eV is at least 55% over both, and with 6.7 the pairs' order would just miss its mark. Our damage may be among any element and has to last only a picosecond or less, whereas a measurement is put down to one element, and sees only defects that last far longer.", "crystal_in_r²SCAN": {"name": "GaSb (zinc blende structure)", "axes_in_which_directions_are_indexed_Å": {"a": [6.133, 0.0, 0.0], "b": [0.0, 6.133, 0.0], "c": [0.0, 0.0, 6.133]}, "volume_per_atom_Å³": 28.84, "masses_Da": {"Ga": 69.72, "Sb": 121.76}, "shortest_distance_between_the_supercell's_images_Å": 17.9, "the_struck_atom's_bonds_Å": {"Sb": [2.66, 2.66, 2.66, 2.66]}, "the_struck_atom's_Bader_charge": 0.31, "mean_Bader_charges": {"Ga": 0.31, "Sb": -0.31}}, "direction": {"name": "about 3° off [1 1 1], 3° from pointing at a bonded neighbour", "unit_vector": [0.612, 0.579, 0.538], "atoms_near_its_line": [{"element": "Sb", "ahead_Å": 2.65, "aside_Å": 0.14}, {"element": "Ga", "ahead_Å": 3.53, "aside_Å": 2.52}, {"element": "Ga", "ahead_Å": 3.65, "aside_Å": 2.34}]}, "threshold_displacement_energy_in_r²SCAN": {"for_any_lasting_damage": {"eV": 13.7, "between_eV": [13.1, 14.3]}, "for_a_vacancy_and_an_interstitial": {"eV": 13.7, "between_eV": [13.1, 14.3]}, "about": "Each is the middle of the two kicks that it lies between. The second needs an empty site: one that is left over when as many sites as possible are each given an atom of their own, within 0.8 of their shortest bond, or 0.65 for an atom of another element that has a nearer site. The second is usually sought up to three times the first, or 153 eV. The first also counts switched bonds and swapped atoms, if they cost over 0.5 eV. Either counts damage among any of the crystal's elements, and not only the struck one."}, "kicks_tried_in_r²SCAN": [{"kick_eV": 6.91, "outcome": "no damage: the crystal healed", "farthest_move_of_the_struck_atom_Å": 1.15, "most_kinetic_energy_of_another_atom_eV": 4.5, "fs": 336, "steps": 56, "drift_in_energy_as_percent_of_the_kick": 0.3}, {"kick_eV": 8.29, "outcome": "no damage: the crystal healed", "farthest_move_of_the_struck_atom_Å": 1.32, "most_kinetic_energy_of_another_atom_eV": 5.5, "fs": 335, "steps": 58, "drift_in_energy_as_percent_of_the_kick": -0.1}, {"kick_eV": 9.95, "outcome": "no damage: the crystal healed", "farthest_move_of_the_struck_atom_Å": 1.5, "most_kinetic_energy_of_another_atom_eV": 6.9, "fs": 342, "steps": 62, "drift_in_energy_as_percent_of_the_kick": -0.3}, {"kick_eV": 11.9, "outcome": "no damage: the crystal healed", "farthest_move_of_the_struck_atom_Å": 1.86, "most_kinetic_energy_of_another_atom_eV": 8.4, "fs": 365, "steps": 71, "drift_in_energy_as_percent_of_the_kick": -0.2}, {"kick_eV": 13.1, "outcome": "no damage: the crystal healed", "farthest_move_of_the_struck_atom_Å": 2.38, "most_kinetic_energy_of_another_atom_eV": 9.4, "fs": 790, "steps": 148, "drift_in_energy_as_percent_of_the_kick": 0.1}, {"kick_eV": 14.3, "outcome": "damage (empty sites: 1 Ga; atoms between sites or sharing one: 1 Ga)", "farthest_move_of_the_struck_atom_Å": 5.52, "most_kinetic_energy_of_another_atom_eV": 10.4, "stored_energy_eV": 4.07, "fs": 1263, "steps": 214, "drift_in_energy_as_percent_of_the_kick": -0.2}], "course_of_the_weakest_damaging_kick_in_r²SCAN": {"kick_eV": 14.3, "columns": ["fs", "the struck atom's distance from its site, Å", "its kinetic energy, eV", "the cell's potential energy, eV"], "rows": [[6.61, 0.41, 13.26, 1.02], [8.47, 0.52, 12.41, 1.85], [12.41, 0.74, 9.41, 4.67], [17.16, 0.95, 4.17, 8.86], [26.77, 1.06, 0.3, 5.9], [38.44, 0.87, 1.94, 1.69], [58.69, 0.45, 2.13, 3.33], [86.17, 0.36, 1.76, 7.35], [134.44, 1.19, 1.19, 9.75], [193.45, 2.18, 0.61, 11.31], [290.95, 2.34, 0.34, 10.66], [434.54, 0.14, 1.86, 4.61], [655.37, 3.84, 0.2, 7.74], [977.87, 5.32, 0.0, 7.75]], "highest_potential_energy": {"eV": 12.61, "as_percent_of_the_kick": 88, "fs": 238.4, "the_struck_atom's_distance_from_its_site_Å": 2.53}, "most_kinetic_energy_of_another_atom": {"element": "Sb", "eV": 10.38, "fs": 35.7}, "closest_approaches_Å": {"Ga–Ga": 2.5, "Ga–Sb": 1.75, "Sb–Sb": 2.71}, "error_of_the_PAW_files_for_two_free_atoms_that_close_as_percent_of_the_kick": {"Ga–Sb": -3.8}}, "what_it_leaves_in_r²SCAN": {"kick_eV": 14.3, "the_struck_atom_ends": "between sites, 5.2 Å from its start", "empty_sites": [{"element": "Ga", "from_the_struck_atom's_site_Å": 0.0}], "atoms_out_of_place": 1, "those_atoms": [{"atom": "the struck Ga (number 0)", "moved_Å": 5.23, "nearest_site": "Sb", "from_that_site_Å": 2.62, "from_the_nearest_empty_site_or_its_periodic_image_Å": 5.23, "neighbours_Å": [["Sb", 2.75], ["Sb", 2.75], ["Sb", 2.75], ["Sb", 2.79]]}], "atoms_that_took_a_like_atom's_site": 0, "stored_energy_eV": 4.07, "stored_as_percent_of_the_kick": 28}, "energies_by_method": {"about": "Single points in VASP, without spin, on the r²SCAN structures from the kick of 14.3 eV, each less the perfect cell's energy in the same method. They show how far the methods agree on the energies behind the threshold, and aren't thresholds themselves.", "potential_energy_of_its_highest_frame": {"r²SCAN": {"eV": 12.61}, "PBEsol": {"eV": 10.5, "percent_over_r²SCAN": -16.7}, "RPBE": {"eV": 10.95, "percent_over_r²SCAN": -13.2}, "HSE06": {"eV": 13.26, "percent_over_r²SCAN": 5.2}, "with_other_settings": {"r²SCAN on four k-points": {"eV": 12.52, "percent_over_r²SCAN": -0.7}}, "the_methods_agree_on_its_sign": true}, "energy_stored_in_the_relaxed_damage": {"r²SCAN": {"eV": 4.07}, "PBEsol": {"eV": 3.17, "percent_over_r²SCAN": -22.1}, "RPBE": {"eV": 3.14, "percent_over_r²SCAN": -22.9}, "HSE06": {"eV": 4.66, "percent_over_r²SCAN": 14.4}, "with_other_settings": {"r²SCAN on four k-points": {"eV": 4.0, "percent_over_r²SCAN": -1.7}}, "the_methods_agree_on_its_sign": true}, "spin": "In r²SCAN, a start from parallel moments on the atoms around the damage finds no lower state with spin."}, "projectiles_from_r²SCAN's_threshold_for_any_damage": {"about": "The least energy with which each could hand a free atom of this element 13.7 eV, in one head-on collision. These aren't a real ion's thresholds: it loses energy on its way in and pushes on several atoms at once, but in a compound can hand on more by way of another element's atom.", "ions_eV": {"H": 244.0, "He": 66.7, "B": 29.5, "F": 20.4, "Ar": 14.8, "As": 13.7, "Xe": 15.1}, "electron_keV": 329.0}, "doubts": ["Some of these results are doubtful; see the notes after them."], "structures": {"about": "Lengths are in Å, positions are Cartesian, and atoms are counted from 0.", "primitive_cell": {"symbols": ["Ga", "Sb"], "cell": [[0.0, 3.0667, 3.0667], [3.0667, 0.0, 3.0667], [3.0667, 3.0667, 0.0]], "positions": [[3.0667, 0.0, 3.0667], [1.5333, 1.5333, 1.5333]]}, "struck_atom_of_the_primitive_cell": 0, "supercell_in_primitive_vectors": [[-5, 2, 2], [-2, 5, -1], [2, 1, -5]], "struck_atom_of_the_supercell": {"number": 0, "starts_at": [18.4, -12.267, 0.0]}, "supercell_after_the_kick_of_14.3_eV": {"symbols": ["Ga", "Sb", "Ga", "Sb", "Ga", "Sb", "Ga", "Sb", "Ga", "Sb", "Ga", "Sb", "Ga", "Sb", "Ga", "Sb", "Ga", "Sb", "Ga", "Sb", "Ga", "Sb", "Ga", "Sb", "Ga", "Sb", "Ga", "Sb", "Ga", "Sb", "Ga", "Sb", "Ga", "Sb", "Ga", "Sb", "Ga", "Sb", "Ga", "Sb", "Ga", "Sb", "Ga", "Sb", "Ga", "Sb", "Ga", "Sb", "Ga", "Sb", "Ga", "Sb", "Ga", "Sb", "Ga", "Sb", "Ga", "Sb", "Ga", "Sb", "Ga", "Sb", "Ga", "Sb", "Ga", "Sb", "Ga", "Sb", "Ga", "Sb", "Ga", "Sb", "Ga", "Sb", "Ga", "Sb", "Ga", "Sb", "Ga", "Sb", "Ga", "Sb", "Ga", "Sb", "Ga", "Sb", "Ga", "Sb", "Ga", "Sb", "Ga", "Sb", "Ga", "Sb", "Ga", "Sb", "Ga", "Sb", "Ga", "Sb", "Ga", "Sb", "Ga", "Sb", "Ga", "Sb", "Ga", "Sb", "Ga", "Sb", "Ga", "Sb", "Ga", "Sb", "Ga", "Sb", "Ga", "Sb", "Ga", "Sb", "Ga", "Sb", "Ga", "Sb", "Ga", "Sb", "Ga", "Sb", "Ga", "Sb", "Ga", "Sb", "Ga", "Sb", "Ga", "Sb", "Ga", "Sb", "Ga", "Sb", "Ga", "Sb", "Ga", "Sb"], "cell": [[12.2667, -9.2, -9.2], [12.2667, -9.2, 9.2], [-12.2667, -9.2, 9.2]], "positions": [[15.39, -15.28, -3.02], [17.11, -10.9, -1.3], [18.3, -15.27, 3.01], [17.09, -13.59, 1.36], [18.39, -18.39, 6.12], [16.86, -16.86, 4.59], [21.46, -15.32, 6.12], [19.91, -13.81, 4.58], [18.4, -21.47, 9.21], [16.88, -19.94, 7.67], [12.28, -9.18, -3.07], [10.73, -7.66, -4.6], [12.2, -12.16, 0.11], [10.72, -10.71, -1.54], [15.42, -9.26, -0.07], [13.83, -7.68, -1.53], [12.28, -15.32, 3.08], [10.72, -13.8, 1.56], [15.42, -12.32, 3.0], [13.85, -10.7, 1.56], [12.25, -18.41, 6.14], [10.74, -16.86, 4.6], [15.33, -15.33, 6.13], [13.83, -13.78, 4.58], [18.4, -12.26, 6.11], [16.87, -10.72, 4.58], [12.23, -21.48, 9.2], [10.7, -19.94, 7.67], [15.34, -18.41, 9.19], [13.8, -16.88, 7.66], [18.4, -15.32, 9.19], [16.87, -13.79, 7.66], [12.24, -24.52, 12.25], [10.69, -23.01, 10.72], [9.19, -9.18, 0.0], [7.66, -7.66, -1.54], [6.13, -15.34, 3.08], [4.6, -13.81, 1.53], [9.19, -12.26, 3.09], [7.67, -10.73, 1.53], [12.28, -9.19, 3.07], [10.74, -7.66, 1.53], [6.05, -18.45, 6.21], [4.6, -16.88, 4.61], [9.19, -15.34, 6.14], [7.66, -13.81, 4.61], [12.29, -12.27, 6.12], [10.75, -10.73, 4.6], [15.34, -9.2, 6.12], [13.8, -7.65, 4.61], [9.12, -18.47, 9.24], [7.66, -16.89, 7.66], [12.26, -15.36, 9.19], [10.75, -13.81, 7.65], [15.33, -12.26, 9.19], [13.8, -10.72, 7.66], [9.09, -21.44, 12.19], [7.47, -20.09, 10.56], [12.19, -18.47, 12.2], [10.69, -16.87, 10.72], [3.07, -12.28, 3.07], [1.54, -10.75, 1.52], [6.14, -9.2, 3.07], [4.61, -7.67, 1.52], [9.21, -6.13, 3.07], [7.69, -4.59, 1.51], [3.06, -15.33, 6.13], [1.52, -13.81, 4.59], [6.14, -12.28, 6.15], [4.62, -10.75, 4.59], [9.22, -9.19, 6.14], [7.68, -7.67, 4.59], [6.14, -15.36, 9.2], [4.61, -13.81, 7.67], [9.23, -12.29, 9.21], [7.71, -10.75, 7.67], [12.26, -9.19, 9.19], [10.71, -7.64, 7.68], [6.18, -18.45, 12.2], [4.6, -16.88, 10.74], [9.19, -15.33, 12.27], [7.66, -13.8, 10.73], [12.28, -12.26, 12.29], [10.75, -10.73, 10.74], [9.19, -18.39, 15.32], [7.66, -16.88, 13.78], [3.09, -6.1, 3.01], [1.51, -4.59, 1.51], [6.24, -2.95, 3.0], [4.59, -1.51, 1.52], [-0.02, -12.28, 6.11], [-1.59, -10.76, 4.58], [3.09, -9.26, 6.16], [1.49, -7.69, 4.58], [6.29, -6.07, 6.2], [4.69, -4.52, 4.55], [0.01, -15.35, 9.19], [-1.52, -13.81, 7.66], [3.06, -12.29, 9.2], [1.52, -10.76, 7.67], [6.24, -9.27, 9.3], [4.69, -7.72, 7.74], [9.11, -6.07, 9.13], [7.47, -4.38, 7.88], [3.07, -15.34, 12.26], [1.52, -13.81, 10.74], [6.14, -12.28, 12.28], [4.59, -10.76, 10.76], [9.2, -9.19, 12.27], [7.68, -7.62, 10.77], [6.14, -15.34, 15.32], [4.6, -13.81, 13.8], [9.19, -12.26, 15.34], [7.67, -10.72, 13.8], [6.14, -18.39, 18.38], [4.6, -16.86, 16.85], [3.06, 0.02, 3.07], [1.52, 1.54, 1.53], [-0.05, -6.1, 6.17], [-1.55, -4.58, 4.6], [3.17, -2.93, 6.22], [1.56, -1.52, 4.62], [-3.04, -12.26, 9.18], [-4.59, -10.73, 7.66], [0.01, -9.2, 9.21], [-1.55, -7.68, 7.69], [3.15, -6.07, 9.34], [1.5, -4.51, 7.75], [-0.01, -12.27, 12.28], [-1.53, -10.73, 10.74], [3.06, -9.2, 12.29], [1.54, -7.66, 10.75], [-0.01, -15.32, 15.34], [-1.56, -13.79, 13.82], [3.07, -12.27, 15.34], [1.53, -10.74, 13.82], [3.07, -15.34, 18.39], [1.53, -13.8, 16.88], [-3.08, -6.13, 9.21], [-4.6, -4.6, 7.67], [-3.06, -9.19, 12.27], [-4.61, -7.67, 10.74], [-3.14, -12.33, 15.41], [-4.57, -10.7, 13.85]]}}, "notes_on_the_results": {"doubts": ["At 13.1 eV a Ga–Sb distance fell to 1.77 Å, where these PAW files put two free atoms' energy 0.4 eV (3% of the kick) under that with all electrons.", "At 14.3 eV a Ga–Sb distance fell to 1.75 Å, where these PAW files put two free atoms' energy 0.5 eV (4% of the kick) under that with all electrons."]}, "run_times": ["r²SCAN relaxation of the crystal's own cell in VASP (2 atoms): 38 s on 16 vCPUs (AMD EPYC).", "r²SCAN relaxation in VASP (144 atoms): 487 s on 32 vCPUs (AMD EPYC).", "a leg of a r²SCAN trajectory in VASP, 9 runs (144 atoms): 1,449 to 3,669 s each on 32 vCPUs (AMD EPYC, Intel Xeon).", "r²SCAN relaxation after a trajectory, in VASP (144 atoms): 379 s on 32 vCPUs (AMD EPYC).", "single points in VASP (r²SCAN, PBEsol, RPBE), 3 runs (144 atoms): 171 to 279 s each on 32 vCPUs (AMD EPYC).", "single point in VASP (r²SCAN), 4 runs (144 atoms): 286 to 666 s each on 32 vCPUs (AMD EPYC, Intel Xeon).", "single points in VASP (r²SCAN, HSE06), 3 runs (144 atoms): 1,700 to 1,996 s each on 32 vCPUs (AMD EPYC, Intel Xeon).", "r²SCAN single point in VASP, with Bader's charges by critic2 (144 atoms): 167 s on 32 vCPUs (Intel Xeon)."]}